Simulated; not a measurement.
{"formula": "Ag2MgScF7", "space_group": "Imm2", "property": "refractive index and optical absorption", "method": {"name": "r²SCAN by independent particles, moved to HSE06's gap, without excitons, local fields, phonons or spin–orbit coupling", "program": "dft", "known_error": "In our tests on 54 crystals with direct gaps over 1.2 eV, it missed the refractive index measured below the gap by 3% on average, while Abbe numbers were about a quarter too high, and absorption near the edge was often only half the measured."}, "notes": ["The onsets rest on HSE06's gap, which is too narrow in such halides, and leave out excitons, which lower a real edge and so take back part of that error. In our tests on five, that gap lay from 1.5 eV under the measured edge of absorption to 0.3 above it.", "The remaining notes are on the crystal's structure and ground state.", "r²SCAN puts Cu's and Ag's filled d levels too high, so such a compound's gap is typically 1 to 2 eV too narrow, and can close."], "caution": "Some of these results are doubtful; see the notes after them.", "values": {"refractive_index_at_long_wavelengths": 1.55, "electronic_permittivity": 2.4, "refractive_index_at_589_nm": 1.56, "birefringence_at_long_wavelengths": 0.006, "birefringence_at_589_nm": 0.005, "abbe_number": 62, "onset_of_direct_absorption_at_1_per_μm_eV": 5.13, "onset_above_band_gap_eV": 1.03, "onset_of_direct_absorption_at_10_per_μm_eV": 6.6, "direct_absorption_at_589_nm_per_μm": 0, "efficiency_of_an_ideal_solar_cell_0.5_μm_thick_by_direct_absorption_percent": 0.0}, "structure": {"cell": {"a": 7.408, "b": 10.487, "c": 7.779}, "sites": [["Ag", "4c", 0.2431, 0, 0], ["Ag", "4d", 0, 0.2632, 0.2132], ["Mg", "4c", 0.2483, 0, 0.4644], ["Sc", "4d", 0, 0.2482, 0.7166], ["F", "2a", 0, 0, 0.3841], ["F", "2b", 0, 0.5, 0.0402], ["F", "4d", 0, 0.1535, 0.9452], ["F", "4d", 0, 0.349, 0.4921], ["F", "8e", 0.1983, 0.1325, 0.6393], ["F", "8e", 0.1995, 0.3674, 0.7884]], "relaxed_in": "r²SCAN", "starting_structure": "a calculated one from the Materials Cloud three-dimensional crystals database, as copied in the data set Massive Atomic Diversity"}, "ground_state": {"method": "r²SCAN", "program": "dft", "energy_above_hull_meV_per_atom": 8, "magnetic_order": "none"}, "notes_on_the_results": {"notes": ["Every transition is moved up by 1.60 eV, which makes the least direct gap 4.20 eV, as in HSE06. The band gap in HSE06 is 4.10 eV, and without phonons nothing is absorbed between the two.", "The transition across r²SCAN's least direct gap, at Γ, is forbidden or nearly so: its Kane energy 2|p|²/m is under 0.01 eV. No transition at that point up to 3.0 eV higher has a mean Kane energy of 1 eV.", "Direct absorption that is under 1 per μm, but can still matter in a thick piece, begins at the least direct gap of 4.20 eV.", "Some polarisation reaches 1 per μm at 5.07 eV, and at 5.35 eV all of them do, a spread of 0.28 eV. By axis, it is first reached at 5.35 eV along a, 5.07 eV along b and 5.11 eV along c.", "Up to 11 eV, the mean ε₂, smoothed, has peaks of 0.58 at 6.7 eV and 2.5 at 10.7 eV.", "Spin–orbit coupling, which is left out, narrows the band gap by 0.07 eV, and may move the onsets by as much."]}, "run_times": {"this_property": ["HSE06 single point with band energies (22 atoms, 3×3×3 k-mesh, bands at 1 k-point): 41 s on 16 vCPUs (AMD EPYC).", "r²SCAN single point with independent-particle optics, 2 runs (22 atoms, 72 k-points): 37 s (1 k-point for the optics, 45 empty bands) and 7.9 min (76 empty bands) on 4 vCPUs (AMD EPYC).", "Together these used 45 vCPU-minutes."]}}